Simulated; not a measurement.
{"formula": "InP", "space_group": "P4_2/mnm", "property": "dielectric response", "method": {"name": "r²SCAN perturbation theory for the field, and r²SCAN+rVV10 finite displacements for the vibrations, at 0 K", "program": "dft", "known_error": "In our tests against measurements, in r²SCAN, electronic permittivities of main-group and closed-shell compounds were typically 4% too high (65 crystals), and static ones under 20 were 4% off (85, mostly measured at room temperature)."}, "notes": ["In our tests on crystals that have gaps under 1.5 eV and no Pb or Bi, the electronic permittivity was up to 40% off.", "The indices and the reflectance, at normal incidence, hold well below the gap and above the vibrations, and the polarisability is by Clausius and Mossotti's relation. A single permittivity is a mean over directions, and the single index and the reflectance follow from the mean electronic permittivity. The principal indices are listed lowest first, and the birefringence is their spread.", "Tensors have x along a and y in the plane of a and b, and a Born tensor is that of the atom at its site's listed position, with a row for each direction of the field.", "The listed frequencies are harmonic, at Γ and transverse, with each degenerate set given once. Stability away from Γ wasn't calculated.", "The remaining notes are on the crystal's structure and ground state.", "The gap in r²SCAN+rVV10 is typically 20 to 30% too narrow, by our tests."], "caution": "Some of these results are doubtful; see the notes after them.", "structure": {"cell": {"a": 7.168, "c": 4.18}, "sites": [["In", "4f", 0.1779, 0.1779, 0], ["P", "4g", 0.182, 0.818, 0]], "relaxed_in": "r²SCAN+rVV10", "starting_structure": "a calculated one from the Alexandria database"}, "values": {"static_permittivity": 11.5, "electronic_permittivity": 8.88, "ionic_permittivity": 2.6, "refractive_index": 2.98, "principal_refractive_indices": [2.961, 2.99, 2.99], "birefringence": 0.029, "reflectance_below_the_gap": 0.248, "electronic_polarisability_Å3_per_formula_unit": 9.28, "static_permittivity_tensor": [[11.8, 0, 0], [0, 11.8, 0], [0, 0, 10.8]], "electronic_permittivity_tensor": [[8.94, 0, 0], [0, 8.94, 0], [0, 0, 8.77]], "born_charges_e": [{"site": "In", "mean": 2.45, "tensor": [[2.5, 0.52, 0], [0.52, 2.5, 0], [0, 0, 2.36]]}, {"site": "P", "mean": -2.45, "tensor": [[-2.5, 0.38, 0], [0.38, -2.5, 0], [0, 0, -2.36]]}], "infrared_active_frequencies_cm-1": [142, 267, 322, 324], "permittivity_that_each_adds": [0.03, 1.17, 0.74, 0.66], "other_optical_frequencies_cm-1": [11, 48, 70, 77, 102, 180, 233, 294, 317, 331, 349, 352], "highest_polar_longitudinal_frequency_cm-1": 359}, "measured": ["Measured on InP (cubic, F-43m): electronic permittivity 9.6.", "Measured on InP (zincblende, F-43m): electronic permittivity 9.61 (from oscillator fit, infrared reflectance).", "Measured on InP (F-43m): electronic permittivity 9.6 (table mostly at 300 K).", "Measured on InP (zinc blende, F-43m): highest zone-centre phonon 305 cm⁻¹ (single crystal, 300 K, Raman scattering).", "Measured on InP (zinc blende (B3), F-43m): highest zone-centre phonon 306.9 cm⁻¹ (confocal micro-Raman).", "Measured on InP (zinc blende, F-43m): highest zone-centre phonon 302 cm⁻¹ (confocal micro-Raman).", "Measured on InP (F-43m): refractive index 3.1 (298 K).", "Measured on InP (F-43m): refractive index 3.29 (at 1000 nm).", "Measured on InP (F-43m): refractive index 3.45 (at 918 nm).", "Measured on InP (F-43m): static permittivity 12.56 (neither constant stress nor constant strain).", "Measured on InP (cubic, F-43m): static permittivity 12.6.", "Measured on InP (zincblende, F-43m): static permittivity 12.1.", "Measured on InP (F-43m): zone-centre LO phonon 345 cm⁻¹ (bulk reference value).", "Measured on InP (phase not stated): zone-centre LO phonon 43 meV (6 K, photoluminescence phonon replicas).", "Measured on InP (zincblende, F-43m): zone-centre LO phonon 345 cm⁻¹."], "ground_state": {"method": "r²SCAN+rVV10", "program": "dft", "energy_above_hull_meV_per_atom": 79, "magnetic_order": "none"}, "notes_on_the_results": {"notes": ["The least direct gap is only 1.20 eV in r²SCAN+rVV10, whose gaps are usually too narrow, so the electronic permittivity and the figures that grow with it may be too large. In our tests r²SCAN's ε∞ was 7% above measurement in GaAs, but 29% in Cu₂O, whose band edge has d states.", "Of the 2.60 that the ions add to the mean permittivity, 1.17 comes from the vibration at 267 cm⁻¹ (kinetic energy 79% P and 21% In), 0.74 from that at 322 cm⁻¹ (92% P) and 0.66 from that at 324 cm⁻¹ (79% P and 21% In). The polar vibrations' mean frequency, weighted by what each adds and taken over inverse squares, is 294 cm⁻¹.", "The lowest optical vibration's kinetic energy is 79% In and 21% P, and the highest one's 100% P.", "The lowest frequency is too near zero to tell whether the crystal would distort, since for such a vibration a real one under 20 cm⁻¹ can't be told from an imaginary one.", "The structure's symmetry forbids piezoelectricity.", "The remaining notes are on the crystal's structure and ground state.", "The crystal lies 79 meV per atom above another structure of this formula, a measured one (COD 9008852) in space group F-43m."]}, "run_times": {"this_property": ["r²SCAN+rVV10 finite-difference Γ-point phonons with their ground state (8 atoms, 108 k-points): 24 s on 16 vCPUs (Intel Xeon).", "r²SCAN DFPT permittivity and Born charges with their ground state (8 atoms, 108 k-points, 432-point k-mesh for the density and further k-points of its own for the field's response): 34 s on 16 vCPUs (Intel Xeon).", "Together these used 15 vCPU-minutes."]}}